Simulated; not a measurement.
{"formula": "Mn5Si3O12", "space_group": "I4_1/a", "property": "relaxed structure and ground state", "method": {"name": "r²SCAN+D3", "program": "dft", "in_general": "The crystal is relaxed with density functional theory in a plane-wave PAW code, using r²SCAN+D3, with spin. That is r²SCAN, a meta-GGA functional, with the D3(BJ) correction for dispersion forces. DFT starts from a learned potential's guess (PET-MAD or PET-OMat) where that lies near the starting structure, and from the starting structure too where the guess goes far. A few collinear magnetic orders are tried wherever a moment survives, and the relaxation keeps the starting symmetry unless such an order lowers it. All this is at 0 K, for perfectly ordered crystals, without zero-point energy, spin–orbit coupling or a Hubbard U. D3 adds an attraction between pairs of atoms, whose strength goes by their elements and their numbers of neighbours. It is used with Becke–Johnson damping and without its three-body term. D4 has one, but its pair terms differ too, since they depend on charges and have other fitted numbers. In the binding between layers, chains or molecules, that difference outweighed the triples in about half of 38 crystals that we compared. For some elements the pairs' strength can change abruptly with the number of neighbours, which put steps of up to 75 meV per atom in the energies of their measured crystals as we scaled the cells. Such steps turned up with Cr, Mn, Fe, Co, Ni, Ge, Mo, Tc, Ru, Pd, In, Sn, W, Re, Tl and Pb, though seldom with some of them."}, "notes": ["The dispersion term of r²SCAN+D3 can change abruptly with an atom's number of neighbours. As we scaled measured crystals' cells, this put steps of up to 75 meV per atom in the energies of some with Mn. We didn't check this crystal or its elements' references for such a step. One could make its cell and energy wrong."], "caution": "Some of these results are doubtful; see the notes after them.", "values": {"volume_Å3_per_atom": 10.19, "density_g_per_cm3": 4.49, "formation_energy_eV_per_atom": -2.481, "band_gap_eV": 1.16, "least_direct_gap_eV": 1.2, "magnetic_order": "ferrimagnetic", "net_spin_moment_μB_per_formula_unit": 0.0, "largest_atomic_spin_moment_μB": 4.35}, "structure": {"origin_choice": 2, "cell": {"a": 11.737, "c": 11.839}, "sites": [["Mn", "8c", 0, 0, 0], ["Mn", "8d", 0, 0, 0.5], ["Mn", "8e", 0, 0.25, 0.3725], ["Mn", "16f", 0.1261, 0.0015, 0.7511], ["Si", "4a", 0, 0.25, 0.125], ["Si", "4b", 0, 0.25, 0.625], ["Si", "16f", 0.1243, 0.4955, 0.7601], ["O", "16f", 0.0343, 0.0503, 0.3294], ["O", "16f", 0.036, 0.441, 0.8539], ["O", "16f", 0.0469, 0.1525, 0.0385], ["O", "16f", 0.0534, 0.3431, 0.5352], ["O", "16f", 0.1482, 0.0409, 0.5449], ["O", "16f", 0.1678, 0.4682, 0.0634]], "relaxed_in": "r²SCAN+D3", "starting_structure": "a measured one from the Crystallography Open Database", "before_relaxation": {"space_group": "Ia-3d", "cell": {"a": 11.801}, "sites": [["Mn", "16a", 0, 0, 0], ["Mn", "24c", 0.125, 0, 0.25], ["Si", "24d", 0.375, 0, 0.25], ["O", "96h", 0.0362, 0.0516, 0.6569]]}}, "measured": ["Measured at 298 K, in space group Ia-3d: a = 11.801 Å (Arlt et al., Physics and Chemistry of Minerals, 1998; COD 9006585). That crystal was made under high pressure. The relaxed volume is 0.8% smaller. The relaxed crystal is less symmetric than the measured one: its cell's shape differs by strains of up to 0.6%, and its atoms are displaced by up to 0.20 Å."], "notes_on_the_results": {"notes": ["Relaxed Mn₅Si₃O₁₂: space group I4_1/a, 80 atoms in the primitive cell, 10.19 Å³ per atom, 4.49 g/cm³", "The crystal began in space group Ia-3d with 80 atoms in the primitive cell, and lost some of that symmetry.", "Neighbours: Mn1 and Mn2 have 6 O at 1.88 to 2.14 Å [MnO₆ octahedron, uneven bonds, angles 87 to 93°]. Mn3 and Mn4 have 8 O at 2.20 to 2.50 Å. Si1, Si2 and Si3 have 4 O at 1.63 to 1.65 Å [SiO₄ tetrahedron, angles 100 to 116°]. O1 and O6 have 1 Si at 1.63 Å and 3 Mn at 2.14 to 2.43 Å. O2, O3, O4 and O5 have 1 Si at 1.63 to 1.65 Å and 3 Mn (1 at 1.88 to 1.99 and 2 at 2.29 to 2.50 Å). The shortest Mn–Si distance is 2.93 Å, Mn–Mn 3.26 Å and Si–Si 3.59 Å.", "Formation energy: −2.481 eV per atom, from antiferromagnetic δ-Mn (space group Im-3m, not its usual form), Si (space group Fd-3m) and O₂ molecules.", "D3's coefficients for Mn aren't steady in this crystal. As its lengths go from 85% to 102%, their change moves D3's energy by 29 meV per atom, by the program s-dftd3. In our tests of HSE06+D3, crystals in which it moved by over 8 meV per atom typically came out 2% larger in volume than in r²SCAN+rVV10, and others 3% smaller. So this cell and its energy may be false.", "Magnetism: ferrimagnetic, with no net moment. Spins are opposed in 1/4 of the Mn2–Mn4 pairs at 3.26 Å and in none of the Mn1–Mn3 pairs at 3.27 Å. The moments within atomic spheres, whose radii are about 0.4 of each atom's shortest bond and so grow with it, are Mn1 3.29; Mn2 −3.26; Mn4 4.28 and −4.27; Mn3 4.35; O1 0.00 and −0.05; O2 0.04 and 0.00; O5 0.00 and −0.04; O3 0.04 and 0.02; O6 0.05 and 0.00 μB.", "This is the lowest state found from 79 collinear starts. On the structure to which parallel spins first relaxed, rougher runs with fewer k-points give the states these energies in meV per Mn, by the share of Mn–Mn pairs that are opposed: 1/4 at 3.29 Å, half at 3.60 Å and 3/8 at 5.09 Å, −3.4; 1/3 at 3.29 Å, 2/3 at 3.60 Å and half at 5.09 Å, −3.1; 1/3 at 3.29 Å, 7/12 at 3.60 Å and 3/8 at 5.09 Å, −2.8; 1/3 at 3.29 Å, 7/12 at 3.60 Å and none at 5.09 Å, −2.8; this order (half at 3.29 Å, 2/3 at 3.60 Å and half at 5.09 Å), −2.2; parallel, 0; all at 3.29 Å, none at 3.60 Å and none at 5.09 Å, +7.2. With each relaxed and with the full k-points, this state lies 1.3 meV per Mn below parallel spins. The order that is lowest in the list has no final run to set against this one, so the pattern of the opposed spins is in doubt. The list leaves out further states, from −2.4 up. In the list, the states at 0 and +7.2 are metals.", "Parallel spins gain 89 meV per Mn by a distortion that changes the crystal's symmetry, to which an opposed order led, and the comparison allows for that.", "Band gap (r²SCAN+D3): 1.16 eV, from the top of the valence bands at the zone-boundary point k = (0.5, 0, 0.5) in the spin of the positive moments to the bottom of the conduction bands at the zone-boundary point k = (0, 0, 1) in the other. The least direct gap within one spin is 1.20 eV, at a point near k = (0.58, 0.01, 0). Here k is in the reciprocal axes of the conventional cell."], "on_the_method": {"caveats": ["The order that is lowest in the list has no final run to set against this one, so the pattern of the opposed spins is in doubt.", "D3's coefficients for Mn aren't steady in this crystal. As its lengths go from 85% to 102%, their change moves D3's energy by 29 meV per atom, by the program s-dftd3. In our tests of HSE06+D3, crystals in which it moved by over 8 meV per atom typically came out 2% larger in volume than in r²SCAN+rVV10, and others 3% smaller. So this cell and its energy may be false.", "D3's coefficients change steeply with this crystal's size, which may have given it a false cell, energy, modulus or magnetic order."]}}, "run_times": {"this_calculation": ["The learned potential PET-OMat, first guess at the structure, which DFT may not use (80 atoms): 8 s on 4 vCPUs (Intel Xeon).", "r²SCAN+D3 single point, 92 runs (spin-polarised): from 12 s to 8.0 min (both of those: 80 atoms, 3×3×3 k-mesh, light settings) on 16 vCPUs, summing to 2.7 h.", "r²SCAN+D3 relaxation, 11 runs (spin-polarised): from 62 s (80 atoms, 4×4×4 k-mesh, 6 steps) to 25 min (160 atoms, 16 k-points, 11 steps) on 16 vCPUs, summing to 72 min.", "r²SCAN+D3 single point with band energies, 2 runs (80 atoms, 60 k-points, spin-polarised): 3.1 min (bands at 16 k-points) and 7.5 min (bands at 27 k-points) on 16 vCPUs.", "s-dftd3, D3 dispersion energies at several volumes (80 atoms): 2 s on 4 vCPUs (AMD EPYC).", "Together these used 65 vCPU-hours."]}}